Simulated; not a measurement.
{"formula": "Fe3Al2Si3O12", "space_group": "Cc", "property": "the thermal expansion, the Grüneisen parameter, and the volume and bulk modulus when warm", "method": {"name": "quasi-harmonic phonons, starting from the crystal as relaxed in r²SCAN+U (U = 2.5 eV on Fe)", "program": "The DFT code; the learned potential PET-OMat", "settings": {"functional": "PBEsol", "axes": false}, "run_in": "PBEsol", "by_quantity": ["bulk modulus: PBEsol, Reuss's bound at 300 K, on the crystal relaxed again in that", "Grüneisen parameter, linear thermal expansion: PBEsol, quasi-harmonic to first order, at 300 K, on the crystal relaxed again in that", "heat capacity: PBEsol, quasi-harmonic to first order, at constant pressure, with the electrons' part, if any, at 300 K, on the crystal relaxed again in that", "mean linear thermal expansion: PBEsol, quasi-harmonic to first order, on the crystal relaxed again in that"], "in_general": "Phonons at a few wavevectors are calculated with the crystal pulled and pushed, after relaxing it in the chosen functional. Grüneisen's relation gives the expansion, at the volume of 0 K. Further anharmonicity and magnetic disorder are left out. For 50 simple crystals at 300 K, PBEsol and r²SCAN were typically 5–10% off measurement, and one time in ten a quarter off (Adachi, 2009; Corruccini and Gniewek, 1961; others). The DFT code gives the forces and stresses. Our own scripts take the compliance and the phonons by finite differences, and sum over the modes. Learned potentials, on structures that they relaxed, usually guide the choice of wavevectors and swelling.", "caveats": ["Learned potentials only chose its wavevectors and screened its stability.", "Here the full approximation takes each frequency as a straight line in the strain. In our test on seven cubic crystals, a fifth to a third of its rise over the first-order value came from that simplification.", "This first-order formula was chosen here over the full quasi-harmonic one because it matched measured expansions better, and this crystal may have been among those compared."]}, "structure": {"cell": {"a": 16.314, "b": 11.537, "c": 11.535, "beta": 134.99}, "sites": [["Fe", "4a", 0, 0.0018, 0], ["Fe", "4a", 0.0002, 0.4979, 0.2502], ["Fe", "4a", 0.123, 0.2524, 0.2493], ["Fe", "4a", 0.2464, 0.375, 0.6198], ["Fe", "4a", 0.2509, 0.1249, 0.125], ["Fe", "4a", 0.3731, 0.2479, 0.9995], ["Al", "4a", 0.2479, 0.0009, 0.373], ["Al", "4a", 0.2488, 0.4985, 0.8726], ["Al", "4a", 0.4965, 0.2512, 0.8723], ["Al", "4a", 0.499, 0.2497, 0.3744], ["Si", "4a", 0.123, 0.2495, 0.7472], ["Si", "4a", 0.2474, 0.125, 0.6235], ["Si", "4a", 0.2483, 0.375, 0.1239], ["Si", "4a", 0.373, 0.2504, 0.4973], ["Si", "4a", 0.4971, 0.0003, 0.9971], ["Si", "4a", 0.4969, 0.4997, 0.2469], ["O", "4a", 0.0324, 0.1994, 0.5598], ["O", "4a", 0.0327, 0.2982, 0.7548], ["O", "4a", 0.0447, 0.4024, 0.453], ["O", "4a", 0.0464, 0.0972, 0.8874], ["O", "4a", 0.0947, 0.0486, 0.2544], ["O", "4a", 0.0952, 0.4531, 0.1863], ["O", "4a", 0.1502, 0.2163, 0.4777], ["O", "4a", 0.1505, 0.2855, 0.076], ["O", "4a", 0.1983, 0.0338, 0.6712], ["O", "4a", 0.2003, 0.4657, 0.9779], ["O", "4a", 0.2125, 0.3471, 0.7864], ["O", "4a", 0.2144, 0.1526, 0.8874], ["O", "4a", 0.2813, 0.3477, 0.4532], ["O", "4a", 0.2829, 0.1527, 0.3581], ["O", "4a", 0.296, 0.0347, 0.5741], ["O", "4a", 0.2984, 0.4656, 0.2707], ["O", "4a", 0.3449, 0.2151, 0.7704], ["O", "4a", 0.3453, 0.2831, 0.173], ["O", "4a", 0.4001, 0.0489, 0.9914], ["O", "4a", 0.4002, 0.4488, 0.0601], ["O", "4a", 0.4467, 0.4026, 0.7862], ["O", "4a", 0.4489, 0.0975, 0.3583], ["O", "4a", 0.4637, 0.2025, 0.686], ["O", "4a", 0.4643, 0.2995, 0.4918]], "relaxed_in": "r²SCAN+U (U = 2.5 eV on Fe)", "starting_structure": "a measured one from the Crystallography Open Database"}, "values": {"mean_linear_thermal_expansion_at_300_K_by_PBEsol_in_10⁻⁶/K": 11.6, "mean_linear_thermal_expansion_from_300_to_1000_K_by_PBEsol_in_10⁻⁶/K": 13.2, "mean_Grüneisen_parameter_at_300_K_by_PBEsol": 1.91, "thermal_pressure_coefficient_at_300_K_by_PBEsol_in_MPa/K": 5.88, "Reuss_bulk_modulus_at_300_K_by_PBEsol_in_GPa": "163.8 (and 174.9 at 0 K without vibrations)", "heat_capacity_at_constant_pressure_at_300_K_by_PBEsol_in_J/(K·mol_of_atoms)": 18.1, "volume_at_300_K_with_vibrations_by_PBEsol_in_Å³_per_atom": "9.63 (and 9.48 without them)", "mean_linear_thermal_expansion_at_300_K_in_the_full_quasi-harmonic_approximation_by_PBEsol_in_10⁻⁶/K": 12.9, "share_of_the_positive_part_of_the_expansion_at_300_K_that_modes_with_a_negative_Grüneisen_parameter_cancel_by_PBEsol_in_%": 0}, "notes_on_the_results": {"notes": ["Thermal expansion, quasi-harmonic to first order, in the DFT code with PBEsol, after relaxing the crystal again in that method, to 9.48 Å³ per atom and space group Fdd2. There it has lost its gap, so these are the phonons of another electronic state. Its largest moment there is 3.44 μB, where r²SCAN+U gave 3.56. The phonons are frozen waves at one special wavevector, in a supercell of 160 atoms, with the crystal pulled and pushed by up to 0.8%. The wavevectors were chosen by the learned potential PET-OMat, which gives 11.8 × 10⁻⁶/K for the mean coefficient, on a structure that the potential relaxed and DFT didn't. In our tests on smaller cells such a set typically missed a denser one's mean coefficient by 1%, and one time in ten by 4%.", "Structure in PBEsol: {\"group\": \"Fdd2\", \"cell\": {\"a\": 11.494, \"b\": 16.272, \"c\": 16.222}, \"sites\": [[\"Fe\", \"8a\", 0, 0, 0], [\"Fe\", \"8a\", 0, 0, 0.493], [\"Fe\", \"16b\", 0.1188, 0.0591, 0.3156], [\"Fe\", \"16b\", 0.1222, 0.1866, 0.938], [\"Al\", \"16b\", 0.1227, 0.1229, 0.6243], [\"Al\", \"16b\", 0.124, 0.1253, 0.1252], [\"Si\", \"16b\", 0.0003, 0.2496, 0.7502], [\"Si\", \"16b\", 0.1246, 0.0621, 0.8125], [\"Si\", \"16b\", 0.1248, 0.1885, 0.4362], [\"O\", \"16b\", 0.0269, 0.0821, 0.8837], [\"O\", \"16b\", 0.0271, 0.1173, 0.4153], [\"O\", \"16b\", 0.0275, 0.4181, 0.6155], [\"O\", \"16b\", 0.0288, 0.3838, 0.0822], [\"O\", \"16b\", 0.073, 0.2183, 0.0657], [\"O\", \"16b\", 0.0732, 0.2825, 0.4342], [\"O\", \"16b\", 0.0737, 0.0648, 0.7181], [\"O\", \"16b\", 0.0764, 0.4345, 0.7816], [\"O\", \"16b\", 0.0897, 0.1757, 0.227], [\"O\", \"16b\", 0.091, 0.3246, 0.2727], [\"O\", \"16b\", 0.0924, 0.2254, 0.676], [\"O\", \"16b\", 0.0925, 0.2722, 0.824]]} Neighbours: Fe1, Fe2, Fe3 and Fe4 have 8 O at 2.15 to 2.40 Å. Al1 and Al2 have 6 O at 1.87 to 1.90 Å [AlO₆ octahedron, angles 87 to 93°]. Si1, Si2 and Si3 have 4 O at 1.64 to 1.65 Å [SiO₄ tetrahedron, angles 100 to 115°]. O1, O2, O3, O4, O5, O6, O7, O8, O9, O10, O11 and O12 have 1 Si at 1.64 to 1.65 Å, 1 Al at 1.87 to 1.90 Å (Si–O–Al 130 to 131°) and 2 Fe at 2.15 to 2.40 Å. The shortest Fe–Si distance is 2.87 Å, Fe–Al 3.18 Å, Al–Si 3.20 Å, Fe–Fe 3.33 Å and Si–Si 3.49 Å.", "At 300 K the mean linear coefficient is 11.6 × 10⁻⁶/K. The mean coefficient is 7.0 at 100 K, 10.1 at 200 K, 12.5 at 400 K, 13.0 at 500 K, 13.5 at 700 K, 13.8 at 1000 K and 13.9 at 1300 K, and averages 13.2 from 300 to 1000 K. The modes and the stiffness are kept as at 0 K, so a real crystal's coefficient usually rises further when hot.", "At 300 K the coefficient is the mean Grüneisen parameter, 1.91, times the heat capacity, 3.08 J/(K cm³), over three times the bulk modulus, 168.7 GPa by Reuss's bound, all at the volume that zero-point motion gives at 0 K. The first two multiply to the thermal pressure coefficient, by which the pressure rises at fixed volume: 5.88 MPa/K. The full quasi-harmonic approximation, which lets the crystal soften as it swells, gives 12.9 × 10⁻⁶/K, which is no surer. Here the full approximation takes each frequency as a straight line in the strain. In our test on seven cubic crystals, a fifth to a third of its rise over the first-order value came from that simplification.", "The lowest third of the modes, at 174 cm⁻¹ on average and with 43% of their kinetic energy on Fe, have a Grüneisen parameter of 3.21, and add 8.6 × 10⁻⁶/K to the mean coefficient. For the middle third (385 cm⁻¹, 71% on O) those are 0.97 and 2.1, and for the highest (749 cm⁻¹, 68% on O) 0.85 and 0.9. In our test, a finer set of wavevectors typically moved such a parameter by under 0.1, but by up to 0.4, and a frequency by up to 6%. No mode at these wavevectors has a negative Grüneisen parameter.", "Zero-point motion changes the static crystal's volume by +0.87%, and warming to 300 K by a further +0.70%, which makes 9.63 Å³ per atom. That takes the bulk modulus from the static crystal's 174.9 GPa to 163.8. The heat capacity at 300 K is 17.7 J/(K·mol of atoms) at constant volume, and 18.1 at constant pressure. Of each, 0.4 is the electrons'.", "The calculated modes' frequencies follow, in cm⁻¹ at the volume of 0 K, with each one's Grüneisen parameter under an even pressure in brackets. At the zone-boundary point q = (0, 0, 1): 2 × 68 (7.58), 2 × 75 (4.55), 2 × 83 (8.27), 2 × 85 (5.73), 2 × 90 (7.13), 2 × 92 (8.28), 2 × 92 (8.12), 2 × 97 (6.25), 2 × 101 (5.31), 2 × 105 (5.56), 2 × 108 (4.90), 2 × 118 (3.88), 2 × 120 (4.55), 2 × 126 (3.21), 2 × 140 (2.16), 2 × 140 (1.98), 2 × 149 (1.47), 2 × 158 (2.17), 2 × 165 (1.85), 2 × 166 (1.89), 2 × 174 (1.46), 2 × 178 (2.28), 2 × 195 (1.67), 2 × 198 (1.93), 2 × 208 (1.61), 2 × 219 (1.50), 2 × 220 (1.59), 2 × 226 (0.97), 2 × 229 (1.46), 2 × 236 (1.44), 2 × 237 (1.46), 2 × 245 (1.68), 2 × 246 (1.41), 2 × 250 (1.53), 2 × 260 (1.43), 2 × 261 (1.47), 2 × 265 (1.21), 2 × 273 (1.61), 2 × 277 (1.12), 2 × 280 (1.44), 2 × 281 (1.26), 2 × 286 (1.07), 2 × 292 (1.36), 2 × 295 (0.81), 2 × 305 (1.07), 2 × 311 (1.33), 2 × 322 (0.98), 2 × 324 (1.20), 2 × 327 (1.21), 2 × 331 (0.85), 2 × 333 (1.19), 2 × 339 (1.00), 2 × 343 (0.89), 2 × 344 (1.16), 4 × 350 (0.66), 2 × 359 (0.92), 2 × 367 (0.73), 2 × 374 (0.92), 2 × 381 (0.77), 2 × 385 (0.87), 2 × 389 (1.08), 2 × 390 (0.61), 2 × 407 (0.98), 2 × 412 (0.72), 2 × 413 (0.83), 2 × 419 (0.88), 2 × 425 (0.86), 2 × 426 (0.97), 2 × 438 (1.02), 2 × 441 (1.22), 2 × 456 (0.96), 2 × 457 (1.09), 2 × 461 (1.03), 2 × 462 (0.94), 2 × 470 (0.86), 2 × 471 (0.85), 2 × 482 (0.89), 2 × 485 (0.83), 2 × 493 (0.99), 2 × 501 (0.91), 2 × 507 (0.71), 2 × 518 (0.82), 2 × 521 (0.77), 2 × 537 (0.81), 2 × 537 (0.82), 2 × 542 (0.87), 2 × 554 (0.77), 2 × 559 (0.67), 2 × 562 (0.97), 2 × 569 (0.93), 2 × 576 (0.92), 2 × 582 (0.80), 2 × 583 (0.81), 2 × 586 (0.76), 2 × 594 (0.84), 2 × 828 (1.00), 2 × 833 (0.93), 2 × 835 (0.86), 2 × 838 (0.93), 2 × 841 (0.89), 2 × 842 (0.91), 2 × 843 (0.89), 2 × 849 (0.86), 2 × 850 (0.96), 2 × 853 (0.89), 2 × 857 (0.87), 2 × 860 (0.78), 2 × 868 (0.87), 2 × 871 (0.89), 2 × 889 (0.90), 2 × 894 (0.89), 2 × 897 (0.92), 2 × 906 (0.86), 2 × 921 (0.90), 2 × 921 (0.83), 2 × 939 (0.77), 2 × 943 (0.83), 2 × 965 (0.77), 2 × 974 (0.75). Here q is in the reciprocal axes of the conventional cell.", "In DFT the crystal is stable at the wavevectors that were calculated, near the volume that zero-point motion gives it, and hasn't been tested elsewhere. The electrons are smeared by 0.25 eV, which can hide an instability that comes from states near the Fermi level. The crystal is stable throughout the zone in the learned potential PET-OMat, on a structure that the potential relaxed and DFT didn't. Left out are defects, melting and other changes of phase, and any anharmonicity beyond the modes' shift with strain. The spins keep their order at 0 K, so what its loss does to the volume, which makes Invar and other magnets shrink, is left out too."], "on_the_method": {"caveats": ["The wavevectors were chosen by the learned potential PET-OMat, which gives 11.8 × 10⁻⁶/K for the mean coefficient, on a structure that the potential relaxed and DFT didn't. In our tests on smaller cells such a set typically missed a denser one's mean coefficient by 1%, and one time in ten by 4%.", "For the middle third (385 cm⁻¹, 71% on O) those are 0.97 and 2.1, and for the highest (749 cm⁻¹, 68% on O) 0.85 and 0.9. In our test, a finer set of wavevectors typically moved such a parameter by under 0.1, but by up to 0.4, and a frequency by up to 6%."]}}, "run_times": {"this_calculation": ["PBEsol single point, 489 runs (spin-polarised): from 3.2 min (80 atoms, 16 k-points) to 87 min (160 atoms, 18 k-points) on 16 vCPUs, summing to 178 h.", "PBEsol relaxation, 2 runs (80 atoms, spin-polarised): 47 min (108 k-points, 2 steps) and 60 min (60 k-points, 14 steps) on 16 vCPUs (AMD EPYC).", "The learned potential PET-OMat, relaxation, and quasi-harmonic phonons in supercells (80-atom unit cell): 4.8 min on 16 vCPUs (Intel Xeon).", "Together these used 2881 vCPU-hours."]}}